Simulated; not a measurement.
{"formula": "YGaIrO6", "space_group": "P-31c", "property": "magnetic ground state among collinear orders", "method": {"name": "r²SCAN", "program": "dft", "known_error": "On insulators without a U in our tests, it told rightly whether a magnet has a net moment or is an antiferromagnet in 124 of 135, missed measured ordered moments by 0.4 μB on average, and gave an order to 9 of 22 that really have none. Its competing phases and elements may have used one too. Put on one zero, their energies agreed within 0.13 meV per atom in nine of ten, but about one magnetic run in fifty ended in another state."}, "notes": ["The moments are spins alone, and a site's is that within a sphere whose radius is about 0.4 of its atom's shortest bond. That holds only a third to three quarters of a 4d or 5d ion's spin.", "The values with spin–orbit coupling rest on a further run, with no atom moved and the spins started along c. All the others leave it out.", "The magnetic orders were compared without spin–orbit coupling, which is strong on Ir, and can change which is lowest."], "caution": "Some of these results are doubtful; see the notes after them.", "structure": {"cell": {"a": 5.103, "c": 9.691}, "sites": [["Y", "2b", 0, 0, 0], ["Ga", "2c", "1/3", "2/3", 0.25], ["Ir", "2d", "2/3", "1/3", 0.25], ["O", "12i", 0.0074, 0.364, 0.6407]], "relaxed_in": "r²SCAN", "starting_structure": "a calculated one from the Alexandria database"}, "values": {"magnetic_order": "antiferromagnetic", "net_moment_μB_per_formula_unit": 0.0, "site_moments_μB": {"Ir": [1.1, -1.1], "O": [0.18, -0.18, 0.15, -0.15]}, "with_spin_orbit": {"sizes_of_spin_moments_μB": {"Ir": 1.03, "O": 0.15}}, "without_it_on_the_same_k_points": {"sizes_of_spin_moments_μB": {"Ir": 1.1, "O": 0.16}}, "list_of_orders": [{"order": "the ground state's order (spins opposed in 2/3 of the Ir–Ir pairs at 5.10 Å and 1/3 at 5.68 Å)", "energy_meV_per_magnetic_atom": -68}, {"order": "spins opposed in 2/3 of the Ir–Ir pairs at 5.10 Å and half at 5.68 Å", "energy_meV_per_magnetic_atom": -67}, {"order": "spins opposed in 2/3 of the Ir–Ir pairs at 5.10 Å and 2/3 at 5.68 Å", "energy_meV_per_magnetic_atom": -67}, {"order": "spins opposed in none of the Ir–Ir pairs at 5.10 Å and all at 5.68 Å", "energy_meV_per_magnetic_atom": -15.1}, {"order": "parallel spins", "energy_meV_per_magnetic_atom": 0}]}, "ground_state": {"method": "r²SCAN", "program": "dft", "energy_above_hull_meV_per_atom": 34}, "notes_on_the_results": {"notes": ["By their coarse meshes of k-points, the list's energies can be several meV off.", "The magnetic order is undecided, since the states that were compared may fill their orbitals differently. The values are for the one that ends lowest. Spins are opposed in 2/3 of the Ir–Ir pairs at 5.10 Å and in 1/3 at 5.67 Å. The spins form (100) layers 1.5 to 2.9 Å apart, two up and two down.", "This is the lowest state found from seven collinear starts. The list's distances and energies, per Ir, are from rougher runs with fewer k-points, on the structure relaxed from parallel spins. With the two compared states relaxed and with the full k-points, this state lies 70 meV per Ir below parallel spins. The list leaves out further states, from −7.7 up. In the list, the state at 0 is a metal.", "This order drops a symmetry axis through the Ir ions, whose partly filled d level can then take a filling of its orbitals that parallel spins may have missed. So its difference from parallel spins may not be a coupling of the spins, and the order is in doubt.", "Without a U, the gap in r²SCAN of a compound with moments on an open d shell can be several times too narrow."]}}